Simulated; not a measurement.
{"fragment": "CH3N(CH3)CH2CHN(CH3)CH3", "formula": "C6H15N2", "face": "CoSi₂(110)", "about": "Part of a network of reactions for the thermal atomic layer deposition of CoSi2 on itself. The slab was cut from the crystal at rev-vdW-DF2's lattice (a = 5.349 Å), and is 7.6 Å thick, with its lowest 60% of atoms held and Co and Si outermost. In rev-vdW-DF2 its surface energy is 16% above that of the lowest face that was tried, (111), at chemical potentials midway between those of the film's equilibria with its two neighbouring solids. In rev-vdW-DF2's tests of this slab with Cl, CO and an adatom, a finer k-mesh than the energies' moved an energy of adsorption by up to 0.03 eV (1.8%), a wider cell (where the site was the same) by 0.02 eV (1.3%), and more held layers by 0.03 eV (1.8%), where the percentages are of those energies' mean size.", "method": "Plane-wave PAW DFT. rev-vdW-DF2 made the structures and vibrations, from starts that learned potentials proposed, and r²SCAN+rVV10, optB88-vdW and RPBE are single points on those structures. optB88-vdW is close kin to rev-vdW-DF2, so their agreement shows little, and RPBE has no dispersion, so it binds large fragments too weakly. A star marks what is adsorbed. Each fragment is alone in its cell on a clean face, where a film that grows is crowded and rough. Energies are electronic, with no zero-point energy unless they say so. The slab is Co30Si60, with its lowest 54 atoms held, in a cell of 1.21 nm² by 25 Å, with a dipole correction. Its k-mesh is 2×2 shifted for structures and 3×3 shifted for energies, which are extrapolated from a Gaussian smearing of 0.2 eV. Each energy had a search for lower electronic states. rev-vdW-DF2's also tested for a magnet, and the other methods have spin only where it found one. Free molecules and solids were relaxed in rev-vdW-DF2 too, in cells and meshes of their own, and each method has one cutoff for them and the slab. Atoms count as bonded within 1.22 times the sum of their covalent radii plus 0.1 Å, and hollows of different stacking aren't told apart. Wavenumbers are with the slab held still, so by the reduced mass the stretch of a bond to one of its atoms is too low, by up to about half where that atom is much the lighter.", "search": "The learned potential PET-MAD relaxed 112 starts, which were made by docking it at random sites. It then tried 96 changes to the lowest. Another learned potential relaxed 144 more starts. DFT relaxed 3 of the proposed structures.", "known_errors": ["Against 9 binding energies of H, O and small molecules on Ru, Rh and Ir, derived from measurements, the mean absolute error was 0.33 eV (29% of the mean size) in rev-vdW-DF2, 0.49 (43%) in r²SCAN+rVV10, 0.33 (29%) in optB88-vdW and 0.29 (25%) in RPBE. In rev-vdW-DF2, all of them were too strong. RPBE's error is mostly that of NH₃ and two alkanes, which it binds too weakly or not at all. In rev-vdW-DF2, 7 differences between them of over 0.2 eV (0.61 on average) were 25% off, and 100% had the right sign. So rev-vdW-DF2 missed our pass mark (0.2 eV and 25%, with differences under 50% off and 85% right in sign). Trends between faces are barely tested. No measured case had a halogen, a precursor or a large ligand, or was on Mo or a compound.", "A random 75 early fragments were searched again, about three times as hard and from another seed. In rev-vdW-DF2 that found a state over 0.1 eV lower (3% of a mean formation energy) in 6 of them, by at most 0.8 eV. The larger ones among them had had about 50 to 65 starts on PET-MAD, where later ones have 112."], "formation_energy_eV": {"reaction": "6 CH4(g) + 2 NH3(g) → CH3N(CH3)CH2CHN(CH3)CH3* + 7.5 H2(g)", "rev-vdW-DF2": 4.18, "r²SCAN+rVV10": 4.67, "optB88-vdW": 4.07, "RPBE": 7.42, "range": "3.35 eV, 66% of their mean size (0.60 eV without RPBE)", "signs": "agree"}, "in_rev-vdW-DF2": {"bonded": "N to 1 Si; C to 1 Si; N to 1 Co", "bonds_to_the_slab_Å": {"N5–Si(s)": [2.12], "C10–Si(s)": [1.96], "N15–Co(s)": [2.25]}, "own_bonds_Å": {"C1–N5": 1.48, "N5–C6": 1.48, "N5–C10": 1.49, "C10–C12": 1.53, "C12–N15": 1.49, "N15–C16": 1.48, "N15–C20": 1.48}, "bader_charge_e": -0.62, "bader_charges_e": {"C1": 0.27, "N5": -1.09, "C6": 0.28, "C10": -0.31, "C12": 0.29, "N15": -0.92, "C16": 0.29, "C20": 0.29}, "work_function_eV": {"clean": 5.09, "with_it": 3.56}, "d_band_centre_of_the_bonded_atoms_when_clean_eV": -1.17, "largest_move_of_a_slab_atom_Å": 0.28, "poses_and_their_eV_above_it_on_the_structures_mesh": [["N to 1 Si; C to 1 Si; N to 1 Co", 0.0], ["N to 1 Si; C to 1 Si; N to 1 Co", 0.13], ["N to 1 Co (×2); C to 1 Si", 0.48]], "structure_Å": "C1 0.00 0.00 2.43; H2 -0.84 0.27 1.78; H3 -0.37 -0.19 3.46; H4 0.72 0.83 2.45; N5 0.66 -1.22 1.91; C6 1.73 -1.64 2.84; H7 2.47 -0.84 2.93; H8 2.23 -2.54 2.44; H9 1.30 -1.86 3.83; C10 -0.32 -2.31 1.62; H11 0.32 -3.18 1.38; C12 -1.30 -2.71 2.72; H13 -0.86 -2.69 3.74; H14 -2.18 -2.04 2.72; N15 -1.77 -4.09 2.42; C16 -3.10 -4.31 3.05; H17 -3.02 -4.18 4.14; H18 -3.83 -3.60 2.64; H19 -3.44 -5.33 2.82; C20 -0.84 -5.07 3.02; H21 -0.86 -4.98 4.12; H22 0.19 -4.89 2.67; H23 -1.13 -6.09 2.72; Si(s) 1.47 -0.95 -0.03; Si(s) -1.30 -1.97 -0.04; Co(s) -1.90 -4.32 0.18"}, "run_times": ["a search for a fragment's poses with the learned potential PET-MAD (113 atoms): 1,325 s on 16 vCPUs (Intel Xeon).", "relaxations with a learned potential, and not DFT (113 atoms): 32 s on one shared H100.", "rev-vdW-DF2 relaxation of a slab, 4 runs (90 to 113 atoms): 25 to 162 s each on 16 vCPUs (AMD EPYC, Intel Xeon).", "rev-vdW-DF2 single point on a slab, with a search for lower electronic states, 3 runs (90 to 113 atoms): 59 to 470 s each on 16 vCPUs (AMD EPYC, Intel Xeon).", "r²SCAN+rVV10 single point on a slab, with a search for lower electronic states, 2 runs (90 to 113 atoms): 132 to 146 s each on 16 vCPUs (AMD EPYC).", "optB88-vdW single point on a slab, with a search for lower electronic states, 2 runs (90 to 113 atoms): 97 to 154 s each on 16 vCPUs (Intel Xeon).", "RPBE single point on a slab, with a search for lower electronic states, 2 runs (90 to 113 atoms): 38 to 39 s each on 16 vCPUs (AMD EPYC).", "rev-vdW-DF2 force constants of an adsorbate by finite differences in the DFT code, 4 runs (113 atoms): 439 to 1,955 s each on 16 vCPUs (AMD EPYC, Intel Xeon)."]}